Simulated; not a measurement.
{"formula": "NaHgF3", "space_group": "P2_13", "property": "spin–orbit splittings at the band edges", "method": {"name": "r²SCAN with spin–orbit coupling", "program": "dft", "known_error": "In our tests on 11 semiconductors with no atom heavier than tellurium, r²SCAN's split-off energies were typically 5% under the measured ones (in Carrier and Wei, arXiv:cond-mat/0403409), while its gaps are usually too narrow, and its spin splittings have had only one test against measurement (Sakano et al., arXiv:1205.3005)."}, "notes": ["The bands, and so the gap, were made self-consistent with spin–orbit coupling, with no atom moved.", "The remaining notes are on the crystal's structure and ground state.", "The gap of a halide in r²SCAN is typically 25 to 35% too narrow, by our tests.", "With spin–orbit coupling a gap in r²SCAN is usually too narrow, so it needn't be nearer the real one than the gap without."], "caution": "The crystal's structure or ground state is in some doubt; see the notes after the results.", "structure": {"cell": {"a": 6.731}, "sites": [["Na", "4a", 0.3655, 0.3655, 0.3655], ["Hg", "4a", 0.0885, 0.0885, 0.0885], ["F", "12b", 0.0284, 0.2679, 0.3744]], "relaxed_in": "r²SCAN", "starting_structure": "a calculated one from the Alexandria database"}, "values": {"r²SCAN_gap_without_the_coupling_eV": 1.92, "r²SCAN_gap_with_the_coupling_eV": 1.77, "valence_top_at": "X", "conduction_bottom_at": "Γ", "valence_spin_splitting_meV": 0, "valence_spin_splitting_coefficient_α_eV_Å": "under 0.05", "conduction_spin_splitting_meV": 0, "conduction_spin_splitting_coefficient_α_eV_Å": "under 0.05"}, "ground_state": {"method": "r²SCAN", "program": "dft", "energy_above_hull_meV_per_atom": 20, "magnetic_order": "none"}, "notes_on_the_results": {"notes": ["Without the coupling, neither edge is a threefold level that lies clear of the other bands, so no split-off energy is given.", "Spins at the valence edge: the band's two branches lie within 1 meV of each other. Near X they have no splitting that is linear in k, or one with a coefficient under 0.05 eV Å. The fit gives about 0.033, which is too small to be resolved here.", "Spins at the conduction edge: the band's two branches lie within 1 meV of each other. Near Γ they have no splitting that is linear in k, or one with a coefficient under 0.05 eV Å. The fit gives about 0.007, which is too small to be resolved here.", "The remaining notes are on the crystal's structure and ground state.", "Another structure of this formula, one built by analogy with a form of NaCdF₃, in space group R3c, lies 7 meV per atom below the crystal."]}, "run_times": {"this_property": ["r²SCAN+SOC single point with band energies (20 atoms, 32 k-points, with a search for the band edges over many further k-points): 82 s on 16 vCPUs (Intel Xeon)."]}}